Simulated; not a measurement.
{"formula": "Mg3MoN4", "space_group": "C2/m", "property": "electric field gradients and quadrupole couplings", "method": {"name": "r²SCAN", "program": "dft", "known_error": "In our tests on 74 crystals, 83 quadrupole couplings of various elements lay typically 10% from the measured ones, and within 25% four times in five, though small ones can be far off."}, "notes": ["The gradients are for atoms at rest. Vzz is the tensor's principal value of largest size. A coupling is the size of eQVzz/h, for the isotope's tabulated quadrupole moment Q (Stone, IAEA, INDC(NDS)-0833, 2021). A site's number counts its element's sites in the structure's order.", "The remaining notes are on the crystal's structure and ground state.", "The gap in r²SCAN is typically 20 to 30% too narrow, by our tests."], "caution": "Some of these results are doubtful; see the notes after them.", "values": {"sites": {"Mg1": {"Vzz_1e21_V_per_m2": 0.94, "asymmetry": 0.08, "isotope": "25Mg", "quadrupole_coupling_size_MHz": 4.54, "highest_NQR_line_MHz": 1.36}, "Mg2": {"Vzz_1e21_V_per_m2": -0.9, "asymmetry": 0.98, "isotope": "25Mg", "quadrupole_coupling_size_MHz": 4.33, "highest_NQR_line_MHz": 1.15}, "Mo": {"Vzz_1e21_V_per_m2": 13.2, "asymmetry": 0.01, "isotope": "95Mo", "quadrupole_coupling_size_MHz": 7.01, "highest_NQR_line_MHz": 2.1}, "N1": {"Vzz_1e21_V_per_m2": 0.078, "asymmetry": 0.29, "Vzz_axis": "at 55° to its shortest bond (to Mo)", "isotope": "14N", "quadrupole_coupling_size_MHz": 0.039, "highest_NQR_line_MHz": 0.032}, "N2": {"Vzz_1e21_V_per_m2": 1.01, "asymmetry": 0.74, "Vzz_axis": "at 83° to its shortest bond (to Mo)", "isotope": "14N", "quadrupole_coupling_size_MHz": 0.498, "highest_NQR_line_MHz": 0.466}, "N3": {"Vzz_1e21_V_per_m2": -0.64, "asymmetry": 0.95, "Vzz_axis": "at 71° to its shortest bond (to Mo)", "isotope": "14N", "quadrupole_coupling_size_MHz": 0.314, "highest_NQR_line_MHz": 0.31}}}, "structure": {"cell": {"a": 9.08, "b": 7.12, "c": 6.028, "beta": 90.48}, "sites": [["Mg", "4i", 0.1138, 0, 0.3238], ["Mg", "8j", 0.1175, 0.2678, 0.8317], ["Mo", "4i", 0.3316, 0, 0.6696], ["N", "4i", 0.1247, 0, 0.682], ["N", "4i", 0.3568, 0, 0.3663], ["N", "8j", 0.1234, 0.2755, 0.18]], "relaxed_in": "r²SCAN", "starting_structure": "a calculated one from the Materials Project"}, "ground_state": {"method": "r²SCAN", "program": "dft", "energy_above_hull_meV_per_atom": 30, "magnetic_order": "none"}, "notes_on_the_results": {"notes": ["By Löwdin's projections, N1's p orbital along the axis of Vzz holds 1.55 electrons, and the two across it 1.55 each on average; N2's p orbital along the axis of Vzz holds 1.50 electrons, and the two across it 1.53 each on average; N3's p orbital along the axis of Vzz holds 1.58 electrons, and the two across it 1.52 each on average. These counts move charge from anions to cations, so they compare only between sites with like neighbours, and to about 0.03 electron. In our tests an imbalance of under 0.2 electron followed the gradient poorly.", "Where the asymmetry is near 1, Vzz's sign and axis say little.", "The remaining notes are on the crystal's structure and ground state.", "The crystal lies 30 meV per atom above another structure of this formula, one from the Materials Project in space group Pmn2_1."]}, "run_times": {"this_property": ["r²SCAN single point with electric field gradients (16 atoms, 192 k-points): 5 s on 16 vCPUs (AMD EPYC).", "r²SCAN single point (16 atoms, 192 k-points): 6 s on 16 vCPUs (AMD EPYC).", "Together these used 2.9 vCPU-minutes."]}}